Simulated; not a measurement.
{"title": "HBr splitting its H–Br bond, from starts over Zn and O, on amorphous InGaZnO₄ with 6.9 OH per nm²", "sort": "an etchant's dissociation", "process": "chemical etching, by neutral molecules or atoms in a vacuum, with no ions, light or solvent", "equation": "the surface + HBr(g) → Br (on 1 Ga) + H (on 1 O)", "notation": "A star marks an atom that is bound to the rest of the solid, a dot a dangling bond, and (g) one molecule or atom in the gas.", "surface": "amorphous InGaZnO₄ with 6.9 OH per nm².", "molecules": ["HBr, hydrogen bromide"], "series": [{"series": "A molecule parts over two of the surface's atoms (the proton's relay: none; the surface: amorphous InGaZnO₄ with 6.9 OH per nm²; the atoms to which its halves are drawn: Zn and O)", "what_changes": "the etchant", "here": "HBr"}, {"series": "A molecule parts over two of the surface's atoms (the etchant: HBr; the proton's relay: none; the atoms to which its halves are drawn: a cation and O)", "what_changes": "the surface and its site", "here": "amorphous InGaZnO₄ with 6.9 OH per nm²; Zn and O"}], "method": {"slab": "The slab was cut from a glass that the learned potential PET-MAD-S 1.6 quenched from the melt, and that r²SCAN+rVV10 relaxed to zero stress. Its lower part is held, and carries three split water molecules. That potential placed the water, and annealed the slab, and r²SCAN+rVV10 then chose among several forms. For this record DFT relaxed all but the 49 held atoms of the slab's 105 (Ga₁₂In₁₂Zn₁₂H₁₄O₅₅), in a periodic cell of 10.83 by 10.76 Å at 88° (1.16 nm²) that is 27.5 Å high.", "dft": "Plane-wave PAW DFT, with a cutoff of 540 eV (around which the plane waves fade out), the Γ point alone, Gaussian smearing of 0.01 eV and a dipole correction. Each gas is one molecule in a box, at the same cutoff. Structures were converged on r²SCAN+rVV10's own forces, to 0.03 eV/Å unless a doubt says otherwise, by our optimiser, in which a learned potential only chooses the next point. Each energy is then a single point with a search for lower electronic states, magnetic ones included. The values in HSE06-D3(BJ), rev-vdW-DF2, RPBE and ωB97M-V are such single points on r²SCAN+rVV10's structures, and not those methods' own minima or saddles. RPBE has no dispersion term, so can put a state that dispersion binds, as it does a large adsorbed molecule, far too high.", "search": "Paths were searched with the potential PET-MAD (PET-MAD-S 1.6, learned from r²SCAN without spin), with D3(BJ) added. From 8 choices of reacting atoms it relaxed 128 poses with the bonds half made, tried to climb from 26 of them to saddles, and drove the bonds from 16 other starts, and found 16 paths, repeats included. The choices were of these sorts: over two bonded atoms; over two atoms that aren't bonded. One of the lowest paths was then tried in DFT. A lower path, or another reaction altogether, may exist. Any barrier between the gas and the path's start wasn't searched for in DFT. Beside those counts, a second search from 40 new starts, with another learned potential, offered DFT no further path.", "zero_point_terms": "They are harmonic, from the vibrations of 11 atoms at and around the reacting bonds, with all the others held."}, "known_errors": ["This sort of step hasn't been checked against measurements. Where 17 saddles from the same search were set against experiments, mostly for small molecules on silicon and metals, r²SCAN+rVV10's energy from the gas was off by 0.38 eV on average (70% of their mean size), and too low in 16.", "In a random 44 steps with a whole barrier, a harder search from another seed moved that by a mean 0.04 eV (3%), and lowered no highest saddle by over 0.05 eV, but in two it found only a barrier 0.3 or 0.5 eV (5 or 48%) higher. Of eight with a partial or stray path, it lowered one by 1.05 eV (75% of those barriers' mean). Of 11 with no barrier, it gave a saddle in one. ", "Energies are electronic ones, extrapolated to no smearing, with no zero-point, thermal or entropy terms and no spin–orbit coupling. They hold for this slab and coverage, and the slab's size wasn't varied for this case."], "doubts": ["This is one patch of 1.2 nm² of one glass, whose sites differ from each other and from other patches'."], "reacting_bonds": {"mechanism_searched": "The molecule's Br is drawn towards Zn, but may end elsewhere. Its H is drawn towards O, but may end elsewhere.", "site_and_mechanism": "over two bonded atoms", "bonds_to_break": ["Br106–H107"], "pairs_that_the_search_drew_together": ["Zn62–Br106", "O71–H107"]}, "outcome": "No barrier was found along this path. DFT followed it downhill to the reacted state. It starts 0.20 eV below the reactants apart, with the gas's nearest atom 2.8 Å from one of the surface's.", "values": [{"quantity": "barrier from the path's start to its end", "definition": "No saddle was found, in r²SCAN+rVV10. The other methods didn't test that.", "eV": {"r²SCAN+rVV10": 0.0}}, {"quantity": "reaction energy", "definition": "The energy of the path's end less that of the reactants apart. It's negative where the step releases energy. The product is the minimum in which this path ends, and may not be the lowest.", "eV": {"r²SCAN+rVV10": -1.29, "HSE06-D3(BJ)": -1.26, "rev-vdW-DF2": -1.1, "RPBE": -0.46, "ωB97M-V": -1.23}, "agreement": "The slab's 4 methods with dispersion agree on the sign, and span 0.19 eV, or 15% of r²SCAN+rVV10's value. RPBE, without dispersion, has the same sign as r²SCAN+rVV10.", "zero_point_term_to_add_eV": {"r²SCAN+rVV10": 0.16}}, {"quantity": "reaction energy to the lowest product found", "definition": "The energy of the same bond's splitting, to the lowest product of a separate search over sites and conformers, which a learned potential proposed and DFT relaxed. No path to that product was calculated. This case's series take this value. Its route or site: over two bonded atoms. In it Zn62 is bonded to O74, O94, O100 and Br106; O71 is bonded to H107, Ga83 and In59; Br106 is bonded to Zn62; H107 is bonded to O71. The lowest product also has Zn62–O100 formed, and Zn62–O71, Zn62–O80 and Zn75–O100 parted, which its energy includes.", "eV": {"r²SCAN+rVV10": -1.92, "HSE06-D3(BJ)": -2.08, "rev-vdW-DF2": -1.74, "RPBE": -1.52, "ωB97M-V": -1.95}, "agreement": "The slab's 4 methods with dispersion agree on the sign, and span 0.34 eV, or 18% of r²SCAN+rVV10's value. RPBE, without dispersion, has the same sign as r²SCAN+rVV10."}], "states": {"about": "All of these are r²SCAN+rVV10's, unless a key names another method. An atom's number is its place in the cell, and a bonded neighbour is any atom within about 1.3 times the sum of the covalent radii, which at a saddle can be a mere contact. Energies count from the surface before the step, with any arriving gas far away. Stiff vibrations are the harmonic ones above 1300 cm⁻¹, of the atoms around the reacting bonds alone. A slab's gap and edges are those of the whole thin slab at its k-points, surface states and underside included, so they aren't the material's own. Where a molecule has no bound empty level, its LUMO is a state of its box. The dipole is the whole cell's, and is positive where its positive end is on top.", "in_order": [{"state": "the surface before the step", "is": "a minimum", "stiff_vibrations_per_cm": [3838], "bonded_neighbours_Å": {"Zn62": "O74 1.89, O71 1.94, O94 1.96, O80 2.12", "O71": "Ga83 1.83, Zn62 1.94, In59 2.11"}, "bader_charges_e": {"Zn62": 1.31, "O71": -1.31}, "gap_eV": {"r²SCAN+rVV10": 1.91, "HSE06-D3(BJ)": 3.06}, "band_edges_from_the_vacuum_eV": {"r²SCAN+rVV10": {"highest_filled": -5.87, "lowest_empty": -3.96}, "HSE06-D3(BJ)": {"highest_filled": -6.7, "lowest_empty": -3.64}}, "dipole_e_Å": -0.32}, {"state": "the arriving gas", "is": "a molecule of HBr", "lengths_Å": {"Br106–H107": 1.42}, "stiff_vibrations_per_cm": [2637], "bonded_neighbours_Å": {"Br106": "H107 1.42", "H107": "Br106 1.42"}, "bader_charges_e": {"Br106": -0.13, "H107": 0.13}, "homo_lumo_gap_eV": {"r²SCAN+rVV10": 6.8, "HSE06-D3(BJ)": 7.31}}, {"state": "the path's start", "is": "no minimum, but the point from which DFT's free relaxation began, as the potential's search placed it", "energy_eV": -0.2, "lengths_Å": {"Br106–H107": 1.42, "Zn62–Br106": 4.58, "O71–H107": 4.38}}, {"state": "the path's end", "is": "a minimum", "energy_eV": -1.29, "lengths_Å": {"Br106–H107": 2.31, "Zn62–Br106": 3.36, "O71–H107": 2.87}, "stiff_vibrations_per_cm": [3475, 3840], "bonded_neighbours_Å": {"Zn62": "O74 1.92, O94 1.93, O71 1.96, O80 2.14", "O71": "Ga83 1.86, Zn62 1.96, In59 2.09", "Br106": "Ga70 2.47", "H107": "O77 0.98"}, "bader_charges_e": {"Zn62": 1.32, "O71": -1.3, "Br106": -0.6, "H107": 0.59, "sum over the atoms from the gas": -0.01}, "gap_eV": {"r²SCAN+rVV10": 1.85, "HSE06-D3(BJ)": 3.0}, "dipole_e_Å": -0.57, "other_bonds_since_the_reactants": "Ga70–Br106 and O77–H107 formed"}]}, "structures": {"about": "Positions in Å of the reacting groups and the atoms that hold them, with the vacuum along +z. The minima and saddles are r²SCAN+rVV10's. The slab is periodic in its plane, so two bonded atoms may be printed a cell apart.", "the path's start": "In59 6.52 1.25 13.61; Zn62 9.22 0.30 15.73; Ga70 8.40 3.35 14.99; O71 7.40 0.04 15.09; O74 9.73 2.11 15.43; O77 6.60 2.94 15.01; O80 10.49 -1.13 14.83; Ga83 6.68 -1.58 15.58; O94 9.66 -0.69 17.35; Br106 7.36 0.52 19.91; H107 7.36 1.72 19.14", "the path's end": "In59 6.66 1.34 13.55; Zn62 9.32 0.37 15.80; Ga70 8.64 3.36 15.29; O71 7.52 0.19 15.06; O74 10.05 2.10 15.42; O77 6.49 3.04 15.10; O80 10.55 -1.08 14.83; Ga83 6.78 -1.46 15.50; O94 9.72 -0.68 17.37; Br106 8.09 2.89 17.65; H107 6.48 2.69 16.01"}, "run_times": ["search for the step's paths with the learned potential PET-MAD and D3(BJ) (107 atoms): 1,075 s on 16 vCPUs (Intel Xeon).", "starts for a second search with the learned potential PET-MAD and D3(BJ) (107 atoms): 264 s on 8 vCPUs (AMD EPYC).", "searches for saddles and their ends with a learned potential, and not DFT (107 atoms): 21 s on one shared H100.", "r²SCAN+rVV10 relaxation, with the learned potential PET-MAD choosing the steps, 4 runs (105 to 107 atoms): 49 to 86 s each on 16 vCPUs (AMD EPYC, Intel Xeon).", "r²SCAN+rVV10 single point, with a search for lower electronic states, 6 runs (105 to 107 atoms): 55 to 107 s each on 16 vCPUs (AMD EPYC, Intel Xeon).", "r²SCAN+rVV10 relaxation of a molecule in the DFT code, with the learned potential PET-MAD choosing the steps (2 atoms): 13 s on 8 vCPUs (AMD EPYC).", "r²SCAN+rVV10 single point of a molecule in the DFT code, with a search for lower electronic states (2 atoms): 16 s on 8 vCPUs (AMD EPYC).", "r²SCAN+rVV10 search for saddles and their ends in the DFT code, with the learned potential PET-MAD choosing the steps (107 atoms): 184 s on 16 vCPUs (AMD EPYC).", "search for the lowest product with the learned potential PET-MAD and D3(BJ) (107 atoms): 605 s on 16 vCPUs (AMD EPYC).", "rev-vdW-DF2 single point, with a search for lower electronic states, 3 runs (105 to 107 atoms): 43 to 59 s each on 16 vCPUs (AMD EPYC).", "RPBE single point, with a search for lower electronic states, 3 runs (105 to 107 atoms): 43 to 70 s each on 16 vCPUs (AMD EPYC, Intel Xeon).", "HSE06-D3(BJ) single point, with a search for lower electronic states (107 atoms): 257 s on 16 vCPUs (Intel Xeon).", "ωB97M-V single point, with a search for lower electronic states (107 atoms): 578 s on 16 vCPUs (AMD EPYC).", "rev-vdW-DF2 single point of a molecule in the DFT code, with a search for lower electronic states (2 atoms): 11 s on 8 vCPUs (AMD EPYC).", "RPBE single point of a molecule in the DFT code, with a search for lower electronic states (2 atoms): 6 s on 8 vCPUs (AMD EPYC).", "HSE06-D3(BJ) single point of a molecule in the DFT code, with a search for lower electronic states (2 atoms): 13 s on 8 vCPUs (AMD EPYC).", "ωB97M-V single point of a molecule in the DFT code, with a search for lower electronic states (2 atoms): 33 s on 8 vCPUs (AMD EPYC).", "HSE06-D3(BJ) single point, with a search for lower electronic states, 2 runs (105 to 107 atoms): 13 to 20 s each on one H200.", "ωB97M-V single point, with a search for lower electronic states, 2 runs (105 to 107 atoms): 23 to 27 s each on one H200.", "r²SCAN+rVV10 force constants by finite differences in the DFT code, 2 runs (105 to 107 atoms): 708 to 1,052 s each on 16 vCPUs (AMD EPYC 9755).", "r²SCAN+rVV10 force constants by finite differences in the DFT code (2 atoms): 20 s on 8 vCPUs (AMD EPYC)."]}